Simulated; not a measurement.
{"formula": "TlCuSn2S4", "space_group": "Cmcm", "property": "Bader charges", "method": {"name": "r²SCAN, with Bader's analysis of the density", "program": "our DFT code", "known_error": "In our tests on over 100 crystals, our DFT code's and VASP's mean charges of an element differed by 0.01 e in the median, and by about 0.3 e at most, in perchlorates, where our DFT code's match a calculation with all the electrons."}, "notes": ["A Bader charge is not an oxidation state: in a salt it's usually smaller, and in an alloy it also counts how the atoms share the space.", "Our own script averages the atoms' charges, and gives any maximum of the density on a bond between two like atoms of a non-metal or metalloid to those atoms.", "Electrons between the atoms, as in an electride, count as an atom's unless the density has a maximum there.", "The values leave out spin–orbit coupling.", "The remaining notes are on the crystal's structure and ground state.", "r²SCAN puts Cu's and Ag's filled d levels too high, so such a compound's gap is typically 0.6 to 1.1 eV too narrow, and can close."], "structure": {"cell": {"a": 3.966, "b": 13.073, "c": 14.103}, "sites": [["Tl", "4c", 0, 0.0995, 0.25], ["Cu", "4c", 0, 0.8243, 0.25], ["Sn", "8f", 0, 0.3679, 0.0574], ["S", "4a", 0, 0, 0], ["S", "4c", 0, 0.4112, 0.25], ["S", "8f", 0, 0.2611, 0.6055]], "relaxed_in": "r²SCAN", "starting_structure": "a calculated one from the Alexandria database"}, "values": {"mean_charges_e": {"Tl": 0.65, "Cu": 0.54, "Sn": 1.33, "S": -0.96}, "mean_basin_volumes_Å3": {"Tl": 29.5, "Cu": 12.7, "Sn": 18.6, "S": 25.8}}, "ground_state": {"method": "r²SCAN", "program": "our DFT code", "energy_above_hull_meV_per_atom": 59, "magnetic_order": "none"}, "run_times": {"this_property": ["Our DFT code, r²SCAN single point with Bader charges (16 atoms, 324 k-points): 16 s on 16 vCPUs (AMD EPYC)."]}}